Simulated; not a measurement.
{"formula": "VMo2Se2S4", "space_group": "P3m1", "property": "dielectric response", "method": {"name": "r²SCAN+U+rVV10 (U = 2.7 eV on Mo and 1 eV on V) finite displacements for the vibrations and the Born charges, by forces and Berry phases, and HSE06 perturbation theory for the electronic permittivity, at 0 K, in its magnetic order", "program": "dft", "known_error": "In our tests of this method on magnetic insulators in which HSE06 gave a value, most of them with a U, the electronic permittivity was typically 5% from the measured one (12 crystals, whose mean errors reached 10%), and the static one typically 7% (15, many measured at room temperature, whose mean errors reached 21%), but no tested crystal was made of layers or chains."}, "notes": ["Perturbation theory here doesn't take r²SCAN with spin, so the electronic permittivity is HSE06's, on the same structure.", "The indices and the reflectance, at normal incidence, hold well below the gap and above the vibrations, and the polarisability is by Clausius and Mossotti's relation. A single permittivity is a mean over directions, and the single index and the reflectance follow from the mean electronic permittivity. The principal indices are listed lowest first, and the birefringence is their spread.", "Tensors have x along a and y in the plane of a and b, and a Born tensor is that of the atom at its site's listed position, with a row for each direction of the field. An element's sites are numbered in the structure's order.", "The listed frequencies are harmonic, at Γ and transverse, with each degenerate set given once. Stability away from Γ wasn't calculated.", "The remaining notes are on the crystal's structure and ground state.", "r²SCAN+rVV10 can choose the wrong magnetic order, or give one to a crystal that really has none."], "caution": "Some of these results are doubtful; see the notes after them.", "structure": {"cell": {"a": 3.217, "c": 19.426}, "sites": [["V", "1a", 0, 0, 0], ["Mo", "1a", 0, 0, 0.3549], ["Mo", "1b", "1/3", "2/3", 0.6732], ["Se", "1b", "1/3", "2/3", 0.083], ["Se", "1b", "1/3", "2/3", 0.917], ["S", "1a", 0, 0, 0.5938], ["S", "1a", 0, 0, 0.7526], ["S", "1b", "1/3", "2/3", 0.2755], ["S", "1b", "1/3", "2/3", 0.4343]], "relaxed_in": "r²SCAN+rVV10", "starting_structure": "a calculated one from the Alexandria database"}, "values": {"static_permittivity": 12.6, "electronic_permittivity": 12.5, "ionic_permittivity": 0.09, "refractive_index": 3.53, "principal_refractive_indices": [2.275, 4.015, 4.015], "birefringence": 1.74, "reflectance_below_the_gap": 0.312, "electronic_polarisability_Å3_per_formula_unit": 33.0, "static_permittivity_tensor": [[16.2, 0, 0], [0, 16.2, 0], [0, 0, 5.19]], "electronic_permittivity_tensor": [[16.1, 0, 0], [0, 16.1, 0], [0, 0, 5.18]], "born_charges_e": [{"site": "V", "mean": 0.34, "tensor": [[0.42, 0, 0], [0, 0.42, 0], [0, 0, 0.19]]}, {"site": "Mo1", "mean": -0.79, "tensor": [[-0.99, 0, 0], [0, -0.99, 0], [0, 0, -0.41]]}, {"site": "Mo2", "mean": -0.83, "tensor": [[-1.01, 0, 0], [0, -1.01, 0], [0, 0, -0.48]]}, {"site": "Se1", "mean": -0.17, "tensor": [[-0.21, 0, 0], [0, -0.21, 0], [0, 0, -0.1]]}, {"site": "Se2", "mean": -0.17, "tensor": [[-0.2, 0, 0], [0, -0.2, 0], [0, 0, -0.11]]}, {"site": "S1", "mean": 0.41, "tensor": [[0.5, 0, 0], [0, 0.5, 0], [0, 0, 0.22]]}, {"site": "S2", "mean": 0.42, "tensor": [[0.5, 0, 0], [0, 0.5, 0], [0, 0, 0.27]]}, {"site": "S3", "mean": 0.39, "tensor": [[0.5, 0, 0], [0, 0.5, 0], [0, 0, 0.19]]}, {"site": "S4", "mean": 0.4, "tensor": [[0.5, 0, 0], [0, 0.5, 0], [0, 0, 0.21]]}], "infrared_active_frequencies_cm-1": [2, 25, 39, 46, 134, 229, 276, 278, 279, 369, 369, 380, 409, 412, 463, 465], "permittivity_that_each_adds": [0.0, 0.0, 0.0, 0.0, 0.0, 0.0, 0.0, 0.0, 0.01, 0.04, 0.04, 0.0, 0.0, 0.0, 0.0, 0.0], "other_optical_frequencies_cm-1": [], "highest_polar_longitudinal_frequency_cm-1": 465}, "ground_state": {"method": "r²SCAN+rVV10", "program": "dft", "energy_above_hull_meV_per_atom": 29, "magnetic_order": "ferromagnetic", "kind_of_order_is_decided_in_this_method": false}, "notes_on_the_results": {"notes": ["In r²SCAN+rVV10 the gap is under 0.3 eV, so the crystal was relaxed again in r²SCAN+U+rVV10, with a U of 2.7 eV on Mo and 1 eV on V. These results are for that crystal, and the structure that is given is the one from which it began. The new cell is 0.3% larger, and its gap on the k-mesh is 0.62 eV.", "Of the 0.09 that the ions add to the mean permittivity, 0.04 comes from the vibration at 369 cm⁻¹ (kinetic energy 60% S and 40% Mo), 0.04 from that at 369 cm⁻¹ (60% S and 40% Mo) and 0.01 from that at 279 cm⁻¹ (76% V and 24% Se). The polar vibrations' mean frequency, weighted by what each adds and taken over inverse squares, is 356 cm⁻¹. That leaves out those under 279 cm⁻¹, which together add under 0.01.", "The lowest optical vibration's kinetic energy is 37% Se, 31% Mo, 21% S and 12% V, and the highest one's 61% S and 39% Mo.", "The lowest frequency is too near zero to tell whether the crystal would distort, since for such a vibration a real one under 20 cm⁻¹ can't be told from an imaginary one.", "In this method a strain lowers the structure's energy, so it is mechanically unstable, and these values are for it undistorted.", "Where the gap without exact exchange is narrow or closed, as it is here, HSE06's electronic permittivity can be far off.", "For comparison, the crystal was relaxed again and calculated wholly in PBEsol, with a U of 4.38 eV on Mo and 2.4 eV on V, without dispersion forces. Against the new cell's, its volume there is 0.1% larger. Its gap on the k-mesh is then 0.55 eV. That gives a mean electronic permittivity of 15.31 and a static one of 15.5, with the lowest vibration at 10 cm⁻¹. That relaxation, and any run in PBEsol with phonons or Berry phases, count in this record's times, but not in its values.", "The remaining notes are on the crystal's structure and ground state.", "The magnetic order is undecided, since the lowest states are too close to rank with confidence.", "Calculated moments can open a gap as narrow as this crystal's in one that is really a metal, as r²SCAN's do in TaSe₂, though a real gap may also be wider."]}, "run_times": {"this_property": ["r²SCAN+U+rVV10 single point, 2 runs (9 atoms, spin-polarised): 15 s (98 k-points) and 31 s (288 k-points) on 4 vCPUs (AMD EPYC).", "r²SCAN+U+rVV10 relaxation, 2 runs (9 atoms, spin-polarised): 12 s (144 k-points, 6 steps) and 12 s (288 k-points, 2 steps) on 16 vCPUs (AMD EPYC).", "r²SCAN+U+rVV10 single point with band energies, 2 runs (9 atoms, 288 k-points, spin-polarised): 15 s (bands at 53 k-points) and 29 s (bands at 122 k-points) on 16 vCPUs (AMD EPYC).", "r²SCAN+U+rVV10 finite-difference Γ-point phonons with their ground state (9 atoms, 200 k-points, spin-polarised): 3.3 min on 16 vCPUs (AMD EPYC).", "r²SCAN+U+rVV10 single point with Berry-phase polarisation (9 atoms, 288 k-points, spin-polarised): 32 s on 4 vCPUs (AMD EPYC).", "r²SCAN+U+rVV10 single point with Berry-phase polarisation, 18 runs (9 atoms, 288 k-points, spin-polarised): 18 to 29 s each on 16 vCPUs (AMD EPYC), summing to 6.9 min.", "HSE06 single point (9 atoms, 98 k-points, spin-polarised): 52 s on 16 vCPUs (AMD EPYC).", "HSE06 DFPT permittivity and Born charges with their ground state (9 atoms, 98 k-points, 128-point k-mesh for the field's response in a reduced basis, 288-point k-mesh for the sum of the electric susceptibility, 16-point k-mesh for the exact exchange in that response, spin-polarised): 66 min on 32 vCPUs (Intel Xeon).", "PBEsol+U single point, 2 runs (9 atoms, spin-polarised): 12 s (98 k-points) and 21 s (288 k-points) on 4 vCPUs (AMD EPYC).", "PBEsol+U relaxation (9 atoms, 144 k-points, spin-polarised, 7 steps): 42 s on 4 vCPUs (AMD EPYC).", "PBEsol+U relaxation (9 atoms, 288 k-points, spin-polarised, 2 steps): 12 s on 16 vCPUs (AMD EPYC).", "PBEsol+U single point with band energies (9 atoms, 288 k-points, bands at 122 k-points, spin-polarised): 20 s on 16 vCPUs (AMD EPYC).", "PBEsol+U single point with band energies (9 atoms, 288 k-points, bands at 51 k-points, spin-polarised): 34 s on 4 vCPUs (AMD EPYC).", "PBEsol+U DFPT Γ-point phonons, permittivity and Born charges with their ground state (9 atoms, 200 k-points, 648-point k-mesh for the field's response in a reduced basis, 5,776-point k-mesh for the sum of the electric susceptibility, spin-polarised): 12 min on 16 vCPUs (AMD EPYC).", "Together these used 42 vCPU-hours."]}}